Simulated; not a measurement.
{"formula": "K2SnO3", "space_group": "Pnma", "property": "phonon spectrum", "method": {"name": "harmonic phonons by finite displacements in r²SCAN", "program": "The DFT code for the forces and phonopy 4.13 for the interpolation, with our own scripts for the force constants and sums", "known_error": "In our tests of r²SCAN on insulators without moments, the highest optical frequency at Γ, without any longitudinal shift, was typically 1.3% from the measured one (91 crystals) and the entropy at 298 K 1.2% (62), with nine in ten within about 6 and 4%, but one soft polar mode was 30% too low."}, "notes": ["The force constants are from frozen waves at 8 distinct wavevectors, on a superlattice that is at least 11 Å across.", "The LO–TO splitting is from Born charges and ε∞ found by perturbation theory with r²SCAN.", "The optical frequencies at Γ are without the shift of the longitudinal modes.", "The sums over the modes are given whether or not the crystal survives to each temperature, and leave out anharmonicity and thermal expansion.", "An instability between the calculated wavevectors could be missed, as could a weak one to a uniform strain.", "The Debye temperature is that of a Debye spectrum with the same mean frequency, and can lie far from the usual one, which rests on the sound waves.", "The dispersion's lines are in the reciprocal axes of the conventional cell, and run from Γ up to the wave that doubles the primitive cell. A point with * is interpolated, which is least sure for the lowest branches, and can make a real mode imaginary. At ζ = 0 the longitudinal modes have their shift for that direction.", "Wavevectors q are in the reciprocal axes of the conventional cell.", "The values leave out spin–orbit coupling.", "The remaining notes are on the crystal's structure and ground state.", "The gap in r²SCAN is typically 20 to 30% too narrow, by our tests."], "values": {"has_imaginary_modes": false, "highest_frequency_cm-1": 713, "optical_frequencies_at_gamma_cm-1": [57, 58, 58, 62, 65, 86, 93, 95, 97, 100, 102, 106, 108, 112, 114, 122, 124, 124, 131, 137, 138, 139, 142, 142, 144, 145, 149, 156, 158, 162, 166, 167, 178, 184, 191, 193, 195, 215, 216, 240, 246, 255, 258, 261, 264, 292, 297, 318, 334, 387, 387, 402, 411, 454, 455, 494, 546, 548, 548, 550, 552, 571, 583, 587, 591, 669, 670, 690, 696], "highest_longitudinal_frequency_at_gamma_cm-1": 713, "frequencies_at_zone_boundary_cm-1": {"q = (0, 1/2, 0)": [30, 30, 35, 35, 71, 71, 76, 76, 76, 76, 95, 95, 102, 102, 107, 107, 118, 118, 120, 120, 127, 127, 133, 133, 144, 144, 144, 144, 149, 149, 152, 152, 153, 153, 187, 187, 188, 188, 200, 200, 216, 216, 254, 254, 256, 256, 266, 266, 294, 294, 327, 327, 387, 387, 407, 407, 454, 454, 547, 547, 551, 551, 556, 556, 581, 581, 589, 589, 670, 670, 693, 693], "q = (0, 0, 1/2)": [36, 36, 53, 53, 66, 66, 75, 75, 83, 83, 96, 96, 97, 97, 112, 112, 120, 120, 125, 125, 137, 137, 137, 137, 142, 142, 145, 145, 155, 155, 157, 157, 168, 168, 181, 181, 181, 181, 184, 184, 189, 189, 225, 225, 271, 271, 281, 281, 289, 289, 346, 346, 387, 387, 407, 407, 455, 455, 518, 518, 547, 547, 552, 552, 572, 572, 601, 601, 686, 686, 705, 705], "q = (0, 1/2, 1/2)": [50, 50, 55, 55, 69, 69, 77, 77, 85, 85, 91, 91, 98, 98, 116, 116, 119, 119, 127, 127, 134, 134, 138, 138, 140, 140, 145, 145, 149, 149, 163, 163, 165, 165, 177, 177, 182, 182, 184, 184, 185, 185, 228, 228, 269, 269, 289, 289, 295, 295, 337, 337, 387, 387, 408, 408, 455, 455, 518, 518, 547, 547, 554, 554, 573, 573, 602, 602, 692, 692, 696, 696], "q = (1/2, 0, 1/2)": [53, 53, 65, 65, 66, 66, 66, 66, 97, 97, 97, 97, 105, 105, 111, 111, 114, 114, 116, 116, 142, 142, 144, 144, 148, 148, 153, 153, 168, 168, 168, 168, 169, 169, 170, 170, 199, 199, 201, 201, 212, 212, 218, 218, 239, 239, 254, 254, 319, 319, 321, 321, 452, 452, 462, 462, 496, 496, 498, 498, 552, 552, 559, 559, 567, 567, 574, 574, 686, 686, 688, 688], "q = (1/2, 0, 0)": [54, 54, 67, 67, 78, 78, 80, 80, 93, 93, 95, 95, 103, 103, 109, 109, 109, 109, 129, 129, 136, 136, 146, 146, 147, 147, 153, 153, 161, 161, 169, 169, 172, 172, 181, 181, 197, 197, 200, 200, 225, 225, 230, 230, 231, 231, 246, 246, 315, 315, 320, 320, 449, 449, 464, 464, 491, 491, 506, 506, 550, 550, 561, 561, 566, 566, 590, 590, 680, 680, 683, 683], "q = (1/2, 1/2, 1/2)": [56, 56, 56, 56, 76, 76, 76, 76, 100, 100, 100, 100, 103, 103, 103, 103, 122, 122, 122, 122, 134, 134, 134, 134, 153, 153, 153, 153, 158, 158, 158, 158, 177, 177, 177, 177, 200, 200, 200, 200, 215, 215, 215, 215, 250, 250, 250, 250, 318, 318, 318, 318, 458, 458, 458, 458, 497, 497, 497, 497, 556, 556, 556, 556, 570, 570, 570, 570, 687, 687, 687, 687], "q = (1/2, 1/2, 0)": [66, 66, 66, 66, 80, 80, 80, 80, 96, 96, 96, 96, 102, 102, 102, 102, 121, 121, 121, 121, 138, 138, 138, 138, 148, 148, 148, 148, 162, 162, 162, 162, 181, 181, 181, 181, 199, 199, 199, 199, 225, 225, 225, 225, 241, 241, 241, 241, 316, 316, 316, 316, 458, 458, 458, 458, 497, 497, 497, 497, 558, 558, 558, 558, 576, 576, 576, 576, 681, 681, 681, 681]}, "dispersion_cm-1": {"(ζ, 0, 0)": {"ζ = 0": [0, 0, 0, 57, 58, 58, 62, 65, 86, 93, 95, 100, 100, 102, 106, 108, 114, 121, 122, 124, 124, 131, 137, 138, 139, 142, 142, 145, 149, 153, 156, 158, 162, 166, 167, 178, 185, 191, 193, 195, 215, 216, 240, 246, 258, 261, 264, 292, 297, 298, 318, 334, 387, 387, 402, 411, 454, 494, 546, 548, 548, 550, 552, 571, 573, 587, 589, 591, 669, 670, 690, 698], "ζ = 1/4*": [26, 40, 63, 65, 66, 73, 81, 84, 85, 91, 105, 105, 105, 107, 112, 115, 118, 120, 121, 122, 125, 131, 133, 139, 141, 141, 151, 152, 154, 154, 154, 158, 165, 168, 169, 177, 180, 190, 197, 202, 212, 215, 234, 240, 251, 258, 269, 273, 287, 304, 322, 333, 418, 420, 423, 431, 483, 494, 529, 533, 536, 553, 554, 568, 571, 584, 588, 591, 672, 674, 687, 693], "ζ = 1/2": [54, 54, 67, 67, 78, 78, 80, 80, 93, 93, 95, 95, 103, 103, 109, 109, 109, 109, 129, 129, 136, 136, 146, 146, 147, 147, 153, 153, 161, 161, 169, 169, 172, 172, 181, 181, 197, 197, 200, 200, 225, 225, 230, 230, 231, 231, 246, 246, 315, 315, 320, 320, 449, 449, 464, 464, 491, 491, 506, 506, 550, 550, 561, 561, 566, 566, 590, 590, 680, 680, 683, 683]}, "(0, ζ, 0)": {"ζ = 0": [0, 0, 0, 57, 58, 58, 62, 65, 86, 93, 95, 97, 100, 102, 106, 108, 112, 114, 122, 124, 124, 131, 138, 139, 140, 142, 142, 144, 145, 149, 156, 158, 162, 167, 178, 185, 191, 193, 193, 195, 215, 216, 246, 255, 258, 261, 264, 270, 292, 297, 318, 334, 387, 387, 402, 411, 454, 455, 546, 548, 548, 550, 552, 570, 571, 583, 587, 591, 669, 670, 690, 696], "ζ = 1/4*": [15, 17, 36, 47, 50, 67, 68, 71, 83, 94, 94, 99, 100, 102, 105, 106, 111, 113, 124, 124, 126, 129, 134, 137, 142, 142, 143, 144, 145, 150, 155, 156, 158, 159, 182, 184, 191, 193, 195, 198, 216, 216, 248, 255, 258, 261, 263, 269, 293, 296, 321, 332, 387, 387, 404, 410, 454, 455, 546, 548, 550, 550, 552, 564, 577, 583, 588, 590, 669, 670, 691, 695], "ζ = 1/2": [30, 30, 35, 35, 71, 71, 76, 76, 76, 76, 95, 95, 102, 102, 107, 107, 118, 118, 120, 120, 127, 127, 133, 133, 144, 144, 144, 144, 149, 149, 152, 152, 153, 153, 187, 187, 188, 188, 200, 200, 216, 216, 254, 254, 256, 256, 266, 266, 294, 294, 327, 327, 387, 387, 407, 407, 454, 454, 547, 547, 551, 551, 556, 556, 581, 581, 589, 589, 670, 670, 693, 693]}, "(0, 0, ζ)": {"ζ = 0": [0, 0, 0, 57, 58, 58, 62, 65, 86, 93, 95, 97, 100, 102, 106, 108, 112, 114, 122, 124, 127, 137, 138, 139, 142, 142, 142, 144, 145, 149, 156, 158, 166, 167, 178, 183, 185, 191, 193, 195, 215, 221, 240, 246, 255, 258, 261, 264, 294, 297, 334, 353, 387, 387, 402, 411, 454, 455, 494, 546, 548, 548, 552, 552, 571, 583, 587, 606, 670, 690, 696, 713], "ζ = 1/4*": [22, 31, 48, 55, 55, 59, 67, 67, 82, 89, 97, 98, 99, 99, 104, 117, 121, 121, 121, 126, 128, 132, 137, 139, 142, 143, 145, 146, 149, 151, 151, 159, 164, 166, 178, 180, 185, 187, 189, 191, 204, 207, 230, 233, 262, 266, 274, 274, 291, 295, 338, 352, 387, 387, 404, 410, 455, 455, 501, 537, 546, 549, 552, 552, 571, 577, 594, 605, 677, 689, 699, 710], "ζ = 1/2": [36, 36, 53, 53, 66, 66, 75, 75, 83, 83, 96, 96, 97, 97, 112, 112, 120, 120, 125, 125, 137, 137, 137, 137, 142, 142, 145, 145, 155, 155, 157, 157, 168, 168, 181, 181, 181, 181, 184, 184, 189, 189, 225, 225, 271, 271, 281, 281, 289, 289, 346, 346, 387, 387, 407, 407, 455, 455, 518, 518, 547, 547, 552, 552, 572, 572, 601, 601, 686, 686, 705, 705]}}, "density_of_states": {"bin_width_cm-1": 40, "percent_of_modes": [1, 9, 15, 18, 12, 6, 5, 3, 3, 1, 3, 3, 3, 7, 6, 0, 1, 5]}, "mean_frequency_cm-1": 266, "mean_frequency_by_element_cm-1": {"K": 130, "Sn": 201, "O": 379}, "debye_temperature_of_the_mean_frequency_K": 511, "widest_gap_cm-1": 63, "branch_groups": [{"branches": 52, "range_cm-1": [0, 353], "kinetic_energy_percent": {"K": 46, "O": 34, "Sn": 20}}, {"branches": 16, "range_cm-1": [387, 606], "kinetic_energy_percent": {"O": 93}}, {"branches": 4, "range_cm-1": [669, 713], "kinetic_energy_percent": {"O": 91}}], "zero_point_energy_meV_per_atom": 49.5, "vibrational_free_energy_meV_per_atom": {"50 K": 49, "100 K": 46, "200 K": 31, "298 K": 7, "600 K": -107, "1000 K": -314}, "vibrational_entropy_J_per_K_mol_atoms": {"50 K": 2.9, "100 K": 9.1, "200 K": 19.7, "298 K": 27.5, "600 K": 43.3, "1000 K": 55.7}, "isochoric_heat_capacity_J_per_K_mol_atoms": {"50 K": 5.8, "100 K": 12.2, "200 K": 18.2, "298 K": 21.0, "600 K": 23.8, "1000 K": 24.5}, "isochoric_specific_heat_at_298_K_J_per_g_K": 0.515, "mean_on_site_force_constant_N_per_m": {"K": 44, "Sn": 449, "O": 171}, "rms_displacement_along_one_axis_at_298_K_Å": {"K": 0.132, "Sn": 0.085, "O": 0.126}, "rms_displacement_along_one_axis_at_0_K_Å": {"K": 0.061, "Sn": 0.035, "O": 0.066}, "rms_displacement_by_axis_at_298_K_Å": {"K": {"a": 0.141, "b": 0.123, "c": 0.13}, "Sn": {"a": 0.07, "b": 0.091, "c": 0.093}, "O": {"a": 0.114, "b": 0.121, "c": 0.141}}}, "structure": {"cell": {"a": 5.756, "b": 10.344, "c": 7.035}, "sites": [["K", "8d", 0.2334, 0.0879, 0.1135], ["Sn", "4c", 0.2683, 0.25, 0.6602], ["O", "4c", 0.3401, 0.25, 0.392], ["O", "8d", 0.0075, 0.1207, 0.7262]], "relaxed_in": "r²SCAN", "starting_structure": "a measured one from the Crystallography Open Database"}, "ground_state": {"method": "r²SCAN", "program": "dft", "energy_above_hull_meV_per_atom": 0, "magnetic_order": "none"}, "notes_on_the_results": {"notes": ["The zone's boundary is listed only where a wave doubles the cell. The softest mode there has 46% of its kinetic energy on Sn, 31% on K and 22% on O, and moves the atoms mostly along a. O moves furthest."]}, "run_times": {"this_property": ["r²SCAN single point (24 atoms, 64 k-points): 25 s on 4 vCPUs (AMD EPYC).", "r²SCAN single point, 87 runs: from 14 s (24 atoms, 64 k-points) to 47 s (48 atoms, 32 k-points) on 16 vCPUs (AMD EPYC), summing to 42 min.", "r²SCAN DFPT permittivity and Born charges with their ground state (24 atoms, 36 k-points, further k-points of its own for the field's response): 27 s on 16 vCPUs (AMD EPYC).", "phonopy, phonon spectrum and thermal properties from given force constants (24 atoms): 5 s on 4 vCPUs (AMD EPYC).", "phonopy, phonon density of states from given force constants (24 atoms): 3 s on 4 vCPUs (AMD EPYC).", "phonopy, phonon dispersion from given force constants (24 atoms): 2 s on 4 vCPUs (AMD EPYC).", "Together these used 11 vCPU-hours."]}}